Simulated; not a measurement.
{"property": "capture of carriers at a defect's level", "host": "bixbyite In₂O₃", "formula": "In2O3", "space_group": "Ia-3", "defect": "Al on a site of In next to Al on a site of In", "symbol": "Al_In–Al_In", "level": "(+1/0)", "lies_on": "site 1 of In's 2 kinds (6 O at a mean 2.18 Å in the crystal) and site 2 of In's 2 kinds (6 O at a mean 2.19 Å in the crystal)", "series": ["Capture at the levels of Al_In–Al_In in bixbyite In₂O₃", "Capture at the (+1/0) level of Al_In in bixbyite In₂O₃, alone and with a neighbouring defect"], "method": "Every value is calculated by DFT, and not measured, in our plane-wave PAW DFT code. Each is under its method's name: the screened hybrid HSE06; DD-r²SCAN, which is r²SCAN with a share of 1/ε∞ = 0.232 of unscreened exact exchange; the middle-range hybrid HISS; or plain r²SCAN, whose gap is too narrow. The cell has 160 sites, on r²SCAN's lattice, with one mean-value k-point and smooth cutoffs centred on 510 eV (HSE06 and HISS) and 540 eV (DD-r²SCAN and r²SCAN). Each charge's start came from a search of many sites, shapes and spins in r²SCAN and HSE06, on an earlier build. HSE06 relaxed those starts. To find two states that a downhill path joins, one charge's structure is then given the other charge and relaxed. Each method relaxed both states at those spins, and followed each along the line through the minima, with closed shells kept unpolarised. Lower electronic states were searched for at both minima's structures, and not at the other points. The points take a looser SCF tolerance than the default, which moved a test's energy by under 0.2 meV. Where the carrier leaves its orbital on the defect, the difference of the two curves is extended as a straight line. Levels have Kumagai and Oba's correction (Phys. Rev. B 89, 195205), and count from that method's own band edges. The ions beyond the cell are added, as a second vibration that a point charge displaces, to the relaxation energies, Huang–Rhys factors, light, barriers and cross-sections. Cross-sections follow Alkauskas, Yan and Van de Walle (Phys. Rev. B 90, 075202), on each method's anharmonic curves. All take HSE06's electron–phonon coupling with the bands within 26 meV of the edge, uncorrected for the cell's charge, and a point charge's Sommerfeld factor at HSE06's harmonic mean mass. That analysis is by our own code. There is no spin–orbit coupling, dispersion term, vibrational entropy or narrowing of the gap by vibrations.", "lab_check": {"result": "This kind missed most of the marks that were set before it was compared with measurements. Only its levels passed. The figures are HSE06's, mostly for Si, Ge and GaN, and no gate oxide or silicon nitride was checked.", "levels": "Passed in HSE06 and DD-r²SCAN, and missed in the other two. 55 of 57 were found, and missed by 0.13 eV on average (10% of the gap), and by up to 0.67. DD-r²SCAN's missed by 0.13, HISS's by 0.18 and r²SCAN's by 0.28. Differences within a host missed by 0.14 eV, which is 90% of their mean size, though those over 0.2 eV had the right sign in 93% of pairs. The only three in oxides (Ga₂O₃ and ZnO) were all about 0.4 eV too shallow (34 to 71% of their depth). HSE06's gaps of GaN and AlN are 8% too narrow, and the other hybrids' 5 to 16% too wide. Oxides' gaps may be further off.", "relaxation_energies": "Missed. 20 were too large by 0.17 eV on average (53% of the measured mean), as an offset and not a factor, and the other hybrids' were larger still. In GaN about 0.07 eV of that comes from how the measured ones are defined. Changes within a host were good to 28%, and those over 0.1 eV had the right sign in 96% of pairs. Ten phonon energies were 37% too low, largely as they leave out the ions beyond the cell.", "light": "Missed. All 16 energies were too low, by 0.45 eV on average (17%; DD-r²SCAN's missed by 12% and HISS's by 11%) and by up to 1.3 in ZnO, though changes over 0.2 eV within a host all had the right sign. Ten widths in GaN were within 11% on average, but their order was unreliable.", "cross_sections": "Missed badly. 30 of 44 got a value. The 16 that release under three times their relaxation energy were off by a median factor of 10, and by up to 10⁵. The other 14 were off by a median factor of about 6,000, and by up to 10¹⁰ or more, nearly all too low, as were all 7 at attractive centres.", "barriers": "Missed. The cross-sections' own had a value for only 11, which missed by 0.02 eV on average, or as much as their size. Of the 16 classical barriers on the curves, 8 were under 0.1 eV, and the rest were 0.12 to 2.3 eV. So a high barrier or a small cross-section here doesn't show that the real capture is slow."}, "known_error": "A random sample, of 69 levels of 25 defects, was repeated in HSE06 in a cell about twice as large, at one k-point. In gaps over 2 eV the levels moved by 0.3% of the gap on average, the relaxation energies by 1.5% of their mean and the barriers by 5% of theirs. In narrower gaps those were 1.3%, 7% and 27%, the last mostly in a few cases. Cross-sections typically moved under twofold, but at worst by over 10⁵ (in Ge). By the later, fuller set of those repeats, about one in nine distances between the minima, and one in seven Huang–Rhys factors, moved by 10% or more. Searching 26 crossings in all coordinates changed their barriers by about 20% of their mean, and lowered 5 by over 0.1 eV. In a small cell, VASP's HSE06 repeated 172 sums of the two relaxation energies to 0.3% of their mean in the wider gaps, and to 0.5% in the narrower. In one more it ended in another electronic state, and was 55% higher. A barrier that rests on an extended curve is rough. Searching 61 defects again, with three times the random moves, found a lower state at 7 of their 183 stable charges (4%).", "definitions": "Q is the mass-weighted distance along the straight line from the higher charge's minimum (x = 0) to the lower's (x = 1). A charge's relaxation energy is its energy at the other's structure above its own minimum. Its phonon energy is from the cell's curvature along Q about that minimum, and its Huang–Rhys factor counts the phonons in its relaxation. A barrier on the curves is the least classical energy at which the two states meet, with the carrier at its band's edge. Tunnelling or a crossing off the line can make a real activation energy far lower, and a repulsive centre's field adds to it. Marcus's is (released − λ)²/4λ, for the mean relaxation energy λ, where the two are within twofold. A capture is inverted if it releases more than the final charge's relaxation energy. Light's energies are vertical ones, between the level and that band's edge. They're given where they lie in the gap and both charges keep the carrier on the defect, and don't show that it glows. A width is at half height, for a Gaussian. It takes one vibration along the line for all those in the cell, and so is narrower than they would give wherever soft and stiff ones both take part. A cross-section is for direct capture by many phonons alone, into one final structure, and is the coefficient over √(3kT/m), with the density-of-states mass. It leaves out capture through excited or hydrogen-like states, other vibrations, Auger capture and light, so a real one can be far larger. The carrier is taken to be in its band, though many oxides trap holes by themselves. A host's atom between the sites, with an empty site beside it, has sometimes just swung aside by about 1 Å, with its bonds whole. A small v is a vacancy.", "notes_with_values_in_HSE06_unless_they_name_another_method": ["In this host HSE06 traps a hole with no defect, about 0.12 eV from its band's edge. So a defect binds one only by as much as its level is deeper than that.", "Some of these results are doubtful; see the notes after them."], "band_gap_eV": {"HSE06": 2.6, "DD-r²SCAN": 3.52, "HISS": 3.55, "r²SCAN": 1.67}, "level_above_valence_band_eV": {"HSE06": 0.78, "DD-r²SCAN": 1.34, "HISS": 1.3, "r²SCAN": 0.13}, "distance_between_the_minima_u½Å": {"HSE06": 3.46, "DD-r²SCAN": 3.51, "HISS": 3.56, "r²SCAN": 3.08}, "longest_move_of_an_atom_Å": {"HSE06": 0.47, "DD-r²SCAN": 0.47, "HISS": 0.47, "r²SCAN": 0.43}, "part_of_each_relaxation_energy_from_ions_beyond_the_cell_eV": 0.22, "states": [{"charge": 1, "net_spin_μB": 1, "structure_in_HSE06": "One Al lies on a 6-fold site of In, with 5 O at 1.84 to 1.95 Å. One Al lies on a 6-fold site of In, with 6 O at 1.88 to 2.12 Å. Those two atoms are 4.23 Å apart.", "relaxation_is_a_rough_one_from_an_extended_curve_in": "HSE06 and r²SCAN", "relaxation_energy_eV": {"HSE06": 1.05, "DD-r²SCAN": 1.2, "HISS": 1.39, "r²SCAN": 0.65}, "phonon_energy_meV": {"HSE06": 30, "DD-r²SCAN": 31, "HISS": 31, "r²SCAN": 25}, "Huang_Rhys_factor": {"HSE06": 31.0, "DD-r²SCAN": 35.0, "HISS": 40.0, "r²SCAN": 20.0}}, {"charge": 0, "net_spin_μB": 0, "structure_in_HSE06": "One Al lies on a 6-fold site of In, with 6 O at 1.97 to 2.12 Å. One Al lies on a 6-fold site of In, with 6 O at 1.94 to 2.12 Å. Those two atoms are 3.77 Å apart.", "relaxation_energy_eV": {"HSE06": 1.41, "DD-r²SCAN": 1.47, "HISS": 1.57, "r²SCAN": 1.1}, "phonon_energy_meV": {"HSE06": 34, "DD-r²SCAN": 34, "HISS": 34, "r²SCAN": 34}, "Huang_Rhys_factor": {"HSE06": 38.0, "DD-r²SCAN": 40.0, "HISS": 43.0, "r²SCAN": 29.0}}], "electron_capture": {"reaction": "Al_In–Al_In(+1) + e⁻ → Al_In–Al_In(0)", "centre": "attractive", "energy_released_eV": {"HSE06": 1.83, "DD-r²SCAN": 2.18, "HISS": 2.25, "r²SCAN": 1.54}, "barrier_on_the_curves_eV": {"HSE06": 0.04, "HISS": 0.09, "r²SCAN": 0.05}, "Marcus's_barrier_eV": {"HSE06": 0.07, "DD-r²SCAN": 0.13, "HISS": 0.1, "r²SCAN": 0.13}, "emitted_light_eV": {"HSE06": 0.41, "DD-r²SCAN": 0.71, "HISS": 0.67, "r²SCAN": 0.45}, "its_width_at_0_K_eV": {"DD-r²SCAN": 0.51, "HISS": 0.53}, "absorbed_light_that_frees_the_carrier_eV": {"DD-r²SCAN": 3.38}, "doubts_on_the_cross_section": "In HSE06 the curves cross close to the minimum at which the coupling was taken, where a coupling that is linear in the move vanishes, so the cross-section may be off tenfold or more, mostly by being too small. An attractive centre often captures much faster through its hydrogen-like states.", "direct_multiphonon_cross_section_at_300_K_cm²": {"HSE06": 1.4e-15, "DD-r²SCAN": 4.2e-16, "HISS": 5.7e-16, "r²SCAN": 1.5e-15}, "its_range_among_the_hybrids_in_decades": 0.5, "in_HSE06": {"coupling_eV_per_u½Å": 0.046, "coupling_taken_at": "Al_In–Al_In(+1)", "Sommerfeld_factor_at_300_K": 7.3, "coefficient_at_300_K_cm³_per_s": 3.6e-08, "cross_section_cm²": {"150 K": 1.8e-15, "450 K": 1.2e-15}, "its_activation_energy_near_300_K_eV": -0.01}}, "hole_capture": {"reaction": "Al_In–Al_In(0) + h⁺ → Al_In–Al_In(+1)", "centre": "neutral", "energy_released_eV": {"HSE06": 0.78, "DD-r²SCAN": 1.34, "HISS": 1.3, "r²SCAN": 0.13}, "barrier_rests_on_an_extended_curve_in": "HSE06, DD-r²SCAN, HISS and r²SCAN", "barrier_on_the_curves_eV": {"HSE06": 0.03, "DD-r²SCAN": 0.0, "HISS": 0.01}, "Marcus's_barrier_eV": {"HSE06": 0.04, "DD-r²SCAN": 0.0, "HISS": 0.01, "r²SCAN": 0.16}, "emitted_light_eV": {"DD-r²SCAN": 0.14}, "absorbed_light_that_frees_the_carrier_eV": {"HSE06": 2.19, "DD-r²SCAN": 2.81, "HISS": 2.87, "r²SCAN": 1.22}, "doubts_on_the_cross_section": "A value over 8.5e-15 cm² passes what s-wave scattering allows at 300 K, so it only shows that the capture is very fast.", "direct_multiphonon_cross_section_at_300_K_cm²": {"HSE06": 7.4e-15, "DD-r²SCAN": 1.9e-14, "HISS": 1.3e-14, "r²SCAN": 1.2e-16}, "its_range_among_the_hybrids_in_decades": 0.4, "in_HSE06": {"coupling_eV_per_u½Å": 0.015, "coupling_taken_at": "Al_In–Al_In(+1)", "Sommerfeld_factor_at_300_K": 1.0, "coefficient_at_300_K_cm³_per_s": 3.9e-08, "cross_section_cm²": {"150 K": 9.1e-15, "450 K": 6.4e-15}, "its_activation_energy_near_300_K_eV": -0.01}}, "agreement_between_methods": {"the_level_lies": {"in the gap's lower half": "HSE06, DD-r²SCAN, HISS and r²SCAN"}, "the_lower_barrier_on_the_curves_is": {"neither, within 0.05 eV or both too high": "HSE06", "the hole's": "DD-r²SCAN and HISS", "the electron's": "r²SCAN"}, "the_electron's_capture_is": {"inverted": "HSE06, DD-r²SCAN, HISS and r²SCAN"}, "the_hole's_capture_is": {"not inverted": "HSE06, HISS and r²SCAN", "inverted": "DD-r²SCAN"}, "range_of_λ_among_the_hybrids_as_percent_of_its_mean": 18}, "atoms_in_HSE06": {"orbital_that_takes_the_carrier": "By Löwdin's projections at x = 0.5 and one k-point, which can make like atoms differ, it has 55% on O2 (mostly p), 18% on O11 (mostly p) and 5% on O3 (mostly p), and 2% on the half of the atoms that is furthest from the defect.", "bonds_and_near_distances_that_change_most_Å_from_+1_to_0": ["O2–Al1 2.859 → 2.122", "O2–O11 2.34 → 2.67", "O1–Al1 1.840 → 2.020", "O5–Al2 1.940 → 2.119", "In1–O2 2.315 → 2.212", "O2–Al2 1.880 → 1.975", "O11–Al2 2.124 → 2.046"], "columns": "atom | place at x = 0, in Å from the defect's middle | move to x = 1, in Å | moments at x = 0 and 1, in μB | Bader charges likewise", "nearest_atoms": ["Al1 | 1.56 -0.01 1.43 | -0.17 0.08 -0.19 | 0.00 0.00 | 2.57 2.58", "Al2 | -1.56 0.01 -1.43 | 0.12 0.06 0.18 | 0.01 0.00 | 2.58 2.57", "O1 | 2.73 -0.78 2.62 | -0.04 0.03 -0.07 | 0.00 0.00 | -1.45 -1.41", "O2 | -0.27 1.02 -0.51 | 0.28 -0.17 0.34 | 0.67 0.00 | -1.01 -1.51", "O3 | -0.08 -0.80 -2.32 | 0.00 0.01 0.01 | 0.03 0.00 | -1.42 -1.43", "O4 | 2.55 1.33 0.43 | 0.10 0.02 -0.01 | 0.02 0.00 | -1.42 -1.42", "O5 | -2.67 -1.23 -2.43 | 0.01 0.00 0.02 | 0.00 0.00 | -1.42 -1.38", "O6 | 0.58 1.34 2.42 | -0.01 0.03 0.06 | 0.00 0.00 | -1.43 -1.42", "O7 | 0.16 -1.19 2.07 | -0.04 0.01 0.00 | 0.00 0.00 | -1.42 -1.41", "O8 | 2.22 -1.21 0.04 | 0.00 0.00 -0.05 | 0.00 0.00 | -1.43 -1.42", "O9 | -2.17 1.33 -2.78 | 0.07 0.02 0.05 | 0.00 0.00 | -1.42 -1.41", "O10 | -2.13 -1.18 0.12 | 0.01 -0.01 0.02 | 0.00 0.00 | -1.40 -1.41", "O11 | -2.55 1.42 -0.18 | -0.06 -0.05 -0.01 | 0.22 0.00 | -1.26 -1.40", "In1 | -1.10 2.24 1.28 | 0.00 -0.06 -0.06 | 0.00 0.00 | 1.96 1.96"]}, "curves_in_HSE06": {"columns": "x | Q in u½Å | the cell's energy in eV above its own minimum, of Al_In–Al_In(+1) | of Al_In–Al_In(0). Brackets mark a point that the curve leaves out, as one charge's electrons are changing their state there or before it, and a dash one that wasn't obtained.", "points": ["-1.30 | -4.49 | 2.614 | (5.765)", "-0.97 | -3.36 | 1.411 | (4.397)", "-0.65 | -2.26 | 0.615 | 3.184", "-0.35 | -1.21 | 0.169 | 2.142", "0.00 | 0.00 | 0.000 | 1.192", "0.25 | 0.87 | 0.075 | 0.689", "0.50 | 1.73 | 0.269 | 0.322", "0.75 | 2.60 | 0.513 | 0.088", "1.00 | 3.46 | (0.724) | 0.000", "1.32 | 4.59 | (1.003) | 0.219", "1.51 | 5.24 | – | 0.672", "1.68 | 5.83 | – | 1.489", "1.83 | 6.34 | – | 2.702"]}, "host_crystal": {"primitive_cell_Å": ["5.0785 5.0785 5.0785", "5.0785 -5.0785 -5.0785", "-5.0785 5.0785 -5.0785"], "supercell_matrix": [[-1, 1, 0], [-1, -1, -2], [-1, -2, -1]], "nearest_image_Å": 14.4, "means_over_directions_in_r²SCAN": {"optical_permittivity": 4.31, "static_permittivity": 10.5, "mean_longitudinal_optical_phonon_meV": 70}, "masses_of_one_band_and_valley_in_HSE06": {"electron": {"density_of_states": 0.22, "harmonic_mean": 0.22}, "hole": {"density_of_states": 5.0, "harmonic_mean": 4.4}}}, "notes_on_the_results": {"notes_with_values_in_HSE06_unless_they_name_another_method": ["This Al_In–Al_In(0) lies 0.03 eV above the lowest that was found at that charge. The level between the two charges' lowest states is at 0.74 eV from the valence band's edge.", "In the search for starts this pair at 0 lay above its separated parts at every Fermi level, so there it isn't bound, and would last only while they can't move.", "In DD-r²SCAN and HISS the carrier changes its orbital on the defect between the minima. The curves keep to one orbital, so barriers beyond that change are less sure."]}, "run_times": ["HSE06 relaxation and search for lower electronic states in our DFT code, 3 runs (160 atoms): 24 to 41 s each on one H100.", "HSE06 in our DFT code: both charges' relaxations, the points of both curves, and the searches for lower electronic states (160 atoms): 207 s on one H100.", "HSE06 relaxation of the perfect supercell, and band edges in the primitive cell, in our DFT code (160 atoms): 18 s on one H200.", "HSE06 electron–phonon couplings with the band edges in our DFT code (160 atoms): 250 s on one H100.", "DD-r²SCAN in our DFT code: both charges' relaxations, the points of both curves, and the searches for lower electronic states (160 atoms): 295 s on one H100.", "DD-r²SCAN relaxation of the perfect supercell, and band edges in the primitive cell, in our DFT code (160 atoms): 17 s on one H100.", "HISS in our DFT code: both charges' relaxations, the points of both curves, and the searches for lower electronic states (160 atoms): 310 s on one H100.", "HISS relaxation of the perfect supercell, and band edges in the primitive cell, in our DFT code (160 atoms): 38 s on one H200.", "r²SCAN in our DFT code: both charges' relaxations, the points of both curves, and the searches for lower electronic states (160 atoms): 857 s on 32 vCPUs (Intel Xeon 6975P-C).", "r²SCAN relaxation of the perfect supercell, and band edges in the primitive cell, in our DFT code (160 atoms): 28 s on 32 vCPUs (AMD EPYC)."]}